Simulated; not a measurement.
{"property": "adsorption energy", "adsorbate": "HNMe2", "adsorbate_name": "dimethylamine", "adsorbate_formula": "C2H7N", "surface": "bare Nb(110)", "series": ["Adsorption of HNMe2 on the close-packed faces of bare metals, changing the metal"], "definition": "The energy of the slab with one adsorbate, less those of the relaxed clean slab and the free adsorbate, so that a negative one means binding. It has no zero-point, thermal or spin–orbit term.", "method": "Plane-wave PAW DFT, with a dipole correction and Gaussian smearing of 0.2 eV, extrapolated to none. r²SCAN+rVV10 relaxed the slabs at a cutoff of 570 eV with a Γ-centred 3×3 mesh. rev-vdW-DF2 and vdW-DF2 each relaxed the lowest structure and its references again, with no search of its own (so a looser form may be lower in it) and with the slab scaled to its own lattice, at 510 eV (570 for vdW-DF2). The free adsorbate is in a box, at Γ with 0.01 eV of smearing, relaxed from a conformer that the learned potential OrbMol chose. The DFT code's cutoffs are the middle of a smooth edge, and its single points have its search for lower electronic states. The slab's runs have no spin.", "slab": "The slab was cut from the bulk crystal, with 4 atomic layers. The lowest 2 are held at the bulk's places. Its cell has 64 Nb, and one adsorbate on one side, which is 0.81 per nm².", "search": "The learned potential PET-MAD with D3 and another learned potential proposed poses from 240 starts and 48 further moves. DFT took a few steps in 10 trials, and went on to relax 4. The search was for the whole molecule, and didn't look for its reactions, whose products may lie much lower. Starts were put in contact, so a barrier may lie between the gas and a structure here.", "known_errors": "Against 16 measured energies of NH₃ and small organic molecules on Cu, Ag, Au and Pt, r²SCAN+rVV10 failed our check. It missed them by 0.22 eV on average (31% of their mean), always binding too strongly, and changes between like cases by 0.22 eV (42%). The other methods' errors in the energies were 11% in rev-vdW-DF2, 34% in vdW-DF2 and 55% in RPBE (4 cases). Against the RPA on its own structures, on Cu, Ru, Mo and TiN, r²SCAN+rVV10 bound molecules more strongly by 0.42 eV on average (44%, in 38 cases), and atoms and radicals by 0.45 eV (12%, in 17). rev-vdW-DF2 did so by 21% and 13%. In 70 random cases, two searches that were at least as thorough as this one differed by over 0.05 eV in five (by up to 1.2 eV, or about 50%), and in a sixth only one of them found a minimum with the molecule whole. So a lower structure is missed in a few per cent or more. In 25 cases, 1.3 to 2 times the area moved the energy by 0.02 eV on average (1%), and 0.19 at most. On ten metallic faces two more held layers moved CO's and O's energies by 0.06 eV on average (2%), and by 0.13 at most.", "adsorption_energy_eV": {"r²SCAN+rVV10": -1.29, "rev-vdW-DF2": -1.14, "vdW-DF2": -0.89}, "agreement": "The 3 functionals agree on the sign. They span 0.40 eV, or 31% of r²SCAN+rVV10's value.", "log10_of_the_desorption_rate_per_s": {"about": "Only an estimate, which takes the binding energy for the barrier. Its prefactor of 1e16 per second is assumed, and could be off by two or three powers of ten. Each 0.1 eV of error in the energy is about another, and r²SCAN+rVV10 mostly binds too strongly, so the true rate is probably higher, and may lie outside the range. A reaction may come first.", "150 °C": {"r²SCAN+rVV10": 1, "range_over_the_functionals": [1, 5]}, "300 °C": {"r²SCAN+rVV10": 5, "range_over_the_functionals": [5, 8]}}, "in_r²SCAN+rVV10": {"geometry": {"about": "A bond here is a distance within 0.4 Å of the sum of two covalent radii, or 0.3 Å with H.", "binding": "Its N is bonded to 1 Nb of the surface.", "bonds_to_the_surface": {"adsorbate N (which had bonds to 2 C and 1 H) to surface Nb": {"ang": [2.36], "bond_index_ICOBI": [0.35]}}, "height_of_its_lowest_N_over_the_outermost_Nb_ang": 2.61, "its_most_changed_bonds_free_and_adsorbed_ang": {"C–N": [[1.452, 1.477], [1.452, 1.476]]}, "angles_free_and_adsorbed_deg": {"at its bonded N": [[109.4, 109.4, 112.1], [107.2, 107.6, 110.1]]}, "largest_move_in_the_slab_but_for_H_ang": {"Nb": 0.26}, "shortest_distance_to_its_periodic_images_ang": 7.22}, "parts_of_the_energy_eV": {"straining_the_slab": 0.19, "straining_the_adsorbate": 0.03, "joining_the_two_in_those_shapes": -1.51}, "rVV10's_term_within_the_whole_eV": -0.3, "bader_charges_e": {"net_on_the_adsorbate's_atoms": -0.04, "at_its_closest_bonds_before_and_after": {"adsorbate N (which had bonds to 2 C and 1 H)": [-1.03, -1.12], "surface Nb": [-0.11, 0.23]}}, "dipole_of_the_free_adsorbate_debye": 0.97, "work_function_clean_and_covered_eV": [4.67, 3.82], "d_band_centre_of_the_clean_site_from_the_fermi_level_eV": {"Nb": 0.98}, "other_relaxed_structures": [{"binding": "1 of its H is bonded to 1 Nb of the surface.", "closest_bonds": ["adsorbate H (which had bonds to 1 C) to surface Nb, 2.20 Å"], "energy_from_the_same_zero_eV": -0.5}], "structure": {"about": "In Å, from the slab's nearest atom, with z along the outward normal.", "cell_ang": [[11.411, 0.0, 0.0], [-3.804, 10.758, 0.0], [0.0, 0.0, 28.0]], "adsorbate": ["C 0.06 -1.33 3.03", "N 0.13 -0.02 2.36", "C -0.72 0.96 3.06", "H 0.78 -2.02 2.57", "H 0.28 -1.24 4.10", "H -0.94 -1.74 2.89", "H 1.10 0.31 2.43", "H -0.56 1.96 2.64", "H -0.49 0.98 4.13", "H -1.77 0.69 2.92"], "nearest_atoms_of_the_slab": ["Nb 0.00 0.00 0.00", "Nb 0.98 -2.69 -0.27", "Nb -0.95 2.68 -0.28", "Nb 2.88 -0.01 -0.28", "Nb -2.86 0.01 -0.27", "Nb -1.90 -2.67 -0.30", "Nb 1.91 2.67 -0.30", "Nb 3.84 -2.71 -0.24", "Nb -3.83 2.71 -0.25", "Nb 1.90 -5.38 -0.25"]}}, "as_the_other_functionals_relaxed_it": {"rev-vdW-DF2": {"lattice_longer_by_percent": 0.0, "bond_from_its_N_to_Nb_ang": 2.38}, "vdW-DF2": {"lattice_longer_by_percent": 2.6, "bond_from_its_N_to_Nb_ang": 2.48}}, "orbital_levels_from_the_vacuum_eV": {"about": "An empty level within 1.2 eV of the vacuum is left out.", "r²SCAN+rVV10": {"free_adsorbate": {"highest_filled": -5.28}}}, "runs_below": "They are those on the slab with its adsorbate, and any that ran out of memory. The references' had like inputs, and are left out with their warnings. The first steps were stopped after six on purpose, which the DFT code can call a failure.", "run_times": ["relaxations with a learned potential, and not DFT (74 atoms): 17 s on one shared H100.", "search for poses with the learned potential PET-MAD-S 1.6.0 and D3 (74 atoms): 607 s on 16 vCPUs (AMD EPYC).", "r²SCAN+rVV10 first steps from several poses in the DFT code, 3 runs (74 atoms): 891 to 3,305 s each on 8 vCPUs (AMD EPYC, Intel Xeon).", "r²SCAN+rVV10 relaxation, 4 runs (74 atoms): 149 to 1,980 s each on 8 vCPUs (AMD EPYC).", "r²SCAN+rVV10 single point, 2 runs (74 atoms): 515 to 759 s each on 16 vCPUs (AMD EPYC, Intel Xeon).", "rev-vdW-DF2 relaxation (74 atoms): 1,868 s on 8 vCPUs (Intel Xeon).", "rev-vdW-DF2 single point (74 atoms): 71 s on 16 vCPUs (AMD EPYC).", "run in the DFT code that needed more memory: 183 s on 8 vCPUs (AMD EPYC).", "vdW-DF2 relaxation (74 atoms): 853 s on 16 vCPUs (AMD EPYC).", "vdW-DF2 single point (74 atoms): 99 s on 16 vCPUs (Intel Xeon)."]}